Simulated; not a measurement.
{"formula": "TiMo", "space_group": "Amm2", "property": "optical response and colour of a metal", "method": {"name": "r²SCAN", "program": "dft", "known_error": "In our tests on 21 metals, its reflectance near 633 nm missed the measured one by 4 percentage points in the median, but by 19 to 28 in copper, TiN and AuAl₂, and in an earlier test by 38 in VN."}, "notes": ["The spectrum is that of independent particles, without local fields or spin–orbit coupling. The free electrons' damping isn't calculated, but taken as 0.1 eV. The transitions between bands are smeared by 0.1 eV, and their lifetimes, which would smooth peaks and dips, are left out.", "A reflectance is a flat surface's at normal incidence, and the colour is that of its mirror reflection in daylight. They and ε are means over polarisations. The film is free-standing and has that mean ε, and the sunlight is AM1.5G. The sphere is far smaller than the wavelength, and a value for a range is a mean over photon energy.", "The lowest plasmon is taken as the first energy at which ε₁ rises through zero with an ε₂ under 2, or under 5 if that zero is sharp. The strongest peak of energy loss can lie far higher. Over 8 eV ε₁ often grazes zero, so the plasmon can be many eV wide, and another zero could have counted. Its energy hasn't been tested against measurement."], "values": {"unscreened_plasma_energy_of_free_electrons_eV": 4.4, "least_unscreened_plasma_energy_over_polarisations_eV": 3.74, "polarisation_of_plasmon_and_onset": "along b", "lowest_plasmon_eV": 10.48, "interband_onset_eV": null, "reflectance_percent": {"450 nm": 54, "550 nm": 56, "633 nm": 60, "650 nm": 60}, "permittivity_at_633_nm": {"ε1": -3.9, "ε2": 24}, "interband_ε2": {"0.5 eV": 140, "0.75 eV": 96, "1 eV": 60, "1.25 eV": 38, "1.5 eV": 29, "2 eV": 23, "3 eV": 19, "5 eV": 13}, "plasmonic_quality_−ε1/ε2_at_633_nm": 0.16, "colour_CIELAB": {"L*": 80, "a*": 1, "b*": 2, "C*": 3}, "sunlight_absorbed_by_an_opaque_piece_percent": 34, "daylight_through_a_10_nm_film_percent": 19, "width_of_hyperbolic_range_eV": 0.0, "absorption_of_a_small_sphere_in_water_um2_per_um3": {"400 to 700 nm": 12, "700 to 1350 nm": 3.8}, "mean_interband_ε2_from_800_to_2500_nm": 67}, "structure": {"cell": {"a": 4.433, "b": 6.411, "c": 8.964}, "sites": [["Ti", "2a", 0, 0, 0], ["Ti", "2b", 0.5, 0, 0.2295], ["Ti", "4d", 0, 0.2292, 0.7378], ["Mo", "2a", 0, 0, 0.4809], ["Mo", "2b", 0.5, 0, 0.7421], ["Mo", "4e", 0.5, 0.2459, 0.4876]], "relaxed_in": "r²SCAN", "starting_structure": "a calculated one from the Open Quantum Materials Database"}, "ground_state": {"method": "r²SCAN", "program": "dft", "energy_above_hull_meV_per_atom": 43, "magnetic_order": "none"}, "notes_on_the_results": {"notes": ["The free electrons' plasma energy is 4.40 eV (3.7 along a, 5.1 along b and 4.2 along c). The plasmon is given for light polarised along b, where the crystal conducts best. That polarisation's ε₁ first rises through zero at 2.76 eV, but with an ε₂ of 20 that is too damped to count as a plasmon. The lowest zero that is sharp, or has little loss, is the plasmon at 10.48 eV.", "Up to 8 eV, the mean ε₂ of the transitions between bands has local peaks of 23 at 3.8 eV and 4.8 at 7.5 eV. For light polarised along b, the ε₂ of the transitions between bands is already over 1 at 0.3 eV, the lowest energy that is looked at, so no onset is given. A clear window, in which it stays under 1 just above the plasmon, is looked for only where the plasmon lies under 5 eV.", "The absorption of a small sphere of it in water has no strong, clear peak between 0.5 and 5 eV, but rises to 31 μm² per μm³ by 5 eV. The sphere's plasmon needs ε₁ near −3.5 and a small ε₂.", "From 2.76 eV to 3.08 eV, ε₁ is negative for one polarisation and positive for another, and that is the widest of several such stretches. But to count as hyperbolic it has to be larger in size than ε₂ in both, and no such range is 0.05 eV wide. Within that stretch it comes nearest at 2.88 eV, where ε is −0.05 + 20i along a, 0.83 + 19i along b and −0.84 + 19i along c.", "The remaining notes are on the crystal's structure and ground state.", "Another structure of this formula, one from Alexandria in space group Imma, lies 37 meV per atom below the crystal."]}, "run_times": {"this_property": ["r²SCAN single point with independent-particle optics (8 atoms, 480 k-points, 240-point k-mesh for the optics, 133 bands, k·p interpolation between the k-points): 1.8 min on 4 vCPUs (Intel Xeon)."]}}